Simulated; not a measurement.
{"formula": "Sr2AlSn", "space_group": "P2_1/m", "property": "electric field gradients and quadrupole couplings", "method": {"name": "r²SCAN", "program": "dft", "known_error": "In our tests on 74 crystals, 83 quadrupole couplings of various elements lay typically 10% from the measured ones, and within 25% four times in five, though small ones can be far off."}, "notes": ["The gradients are for atoms at rest. Vzz is the tensor's principal value of largest size. A coupling is the size of eQVzz/h, for the isotope's tabulated quadrupole moment Q (Stone, IAEA, INDC(NDS)-0833, 2021). A site's number counts its element's sites in the structure's order.", "Spin–orbit coupling is left out, which can move the gradients at and beside Sn. In our tests it moved some heavy elements' by next to nothing, and Bi's in Bi₂Se₃ by over half."], "caution": "Some of these results are doubtful; see the notes after them.", "values": {"sites": {"Sr1": {"Vzz_1e21_V_per_m2": 1.15, "asymmetry": 0.9, "isotope": "87Sr", "quadrupole_coupling_size_MHz": 8.46, "highest_NQR_line_MHz": 1.31}, "Sr2": {"Vzz_1e21_V_per_m2": 1.24, "asymmetry": 0.07, "isotope": "87Sr", "quadrupole_coupling_size_MHz": 9.15, "highest_NQR_line_MHz": 1.52}, "Al": {"Vzz_1e21_V_per_m2": 0.74, "asymmetry": 0.61, "Vzz_axis": "along b", "isotope": "27Al", "quadrupole_coupling_size_MHz": 2.63, "highest_NQR_line_MHz": 0.742}, "Sn": {"Vzz_1e21_V_per_m2": 2.43, "asymmetry": 0.65}}}, "structure": {"cell": {"a": 6.586, "b": 4.527, "c": 9.6, "beta": 107.37}, "sites": [["Sr", "2e", 0.2095, 0.25, 0.4288], ["Sr", "2e", 0.7119, 0.25, 0.9308], ["Al", "2e", 0.1486, 0.25, 0.7838], ["Sn", "2e", 0.6484, 0.25, 0.2843]], "relaxed_in": "r²SCAN", "starting_structure": "a calculated one from the Alexandria database"}, "ground_state": {"method": "r²SCAN", "program": "dft", "energy_above_hull_meV_per_atom": 60, "magnetic_order": "none"}, "notes_on_the_results": {"notes": ["By Löwdin's projections, Al's p orbital along the axis of Vzz holds 0.66 electrons, and the two across it 0.86 each on average. These counts move charge from anions to cations, so they compare only between sites with like neighbours, and to about 0.03 electron. In our tests such counts followed large changes of a gradient, but not always those of about 10%.", "At Sr1, Sr2 and Sn, a coarser mesh of k-points may change the gradient by up to a quarter, or by 0.04 × 10²¹ V/m² where it is small.", "Where the asymmetry is near 1, Vzz's sign and axis say little."]}, "run_times": {"this_property": ["r²SCAN single point with electric field gradients, 2 runs (8 atoms): 16 s (700 k-points) and 20 s (1,512 k-points) on 16 vCPUs (AMD EPYC).", "r²SCAN single point (8 atoms, 336 k-points): 7 s on 16 vCPUs (AMD EPYC).", "Together these used 11 vCPU-minutes."]}}